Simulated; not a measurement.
{"formula": "MnB4", "space_group": "Pnnm", "property": "relaxed structure and ground state", "method": {"name": "B3LYP", "program": "dft", "in_general": "The crystal is relaxed with density functional theory in a plane-wave PAW code, using B3LYP, a hybrid functional that was fitted to molecules, with a fifth of exact exchange, with spin. DFT starts from a learned potential's guess (PET-MAD or PET-OMat) where that lies near the starting structure, and from the starting structure too where the guess goes far. A few collinear magnetic orders are tried wherever a moment survives, and the relaxation keeps the starting symmetry unless such an order lowers it. All this is at 0 K, for perfectly ordered crystals, without zero-point energy, spin–orbit coupling, a Hubbard U or long-range dispersion forces. Here r²SCAN relaxes each crystal first and searches its magnetic orders. B3LYP then relaxes it again on a coarser k-mesh, and its energy is corrected to the usual mesh by the change that r²SCAN shows between the two. In HSE06, where we tested it, that leaves an error of about 2 meV per atom in an insulator, and up to 20 in a metal. Where both functionals give a crystal no moments and a gap of over 0.15 eV, and r²SCAN shows that the coarser mesh displaces its structure, that is corrected in the same way.", "caveats": ["In a magnetic alloy or element, B3LYP has several states of the d orbitals, and one of lower symmetry may lie below this one. In our tests in HSE06 one did in four of eight such metals, by 0.04 to 0.21 eV per atom."]}, "notes": ["In a magnetic alloy or element, B3LYP has several states of the d orbitals, and one of lower symmetry may lie below this one. In our tests in HSE06 one did in four of eight such metals, by 0.04 to 0.21 eV per atom.", "B3LYP began from r²SCAN's result, and ran on a coarser k-mesh. Its energy is corrected to the usual mesh by the change that r²SCAN shows between the two, which in a metal leaves it uncertain by 5 to 20 meV per atom."], "structure": {"cell": {"a": 4.627, "b": 5.332, "c": 2.951}, "sites": [["Mn", "2a", 0, 0, 0], ["B", "4g", 0.1674, 0.3708, 0], ["B", "4g", 0.2336, 0.6839, 0]], "relaxed_in": "B3LYP", "starting_structure": "a calculated one from the Materials Project", "before_relaxation": {"space_group": "P2_1/c", "cell": {"a": 5.422, "b": 5.327, "c": 5.455, "beta": 114.82}, "sites": [["Mn", "4e", 0.2287, 0.0006, 0.2223], ["B", "4e", 0.1352, 0.6871, 0.362], ["B", "4e", 0.1707, 0.1299, 0.8244], ["B", "4e", 0.3367, 0.6293, 0.1582], ["B", "4e", 0.3706, 0.1814, 0.6255]]}}, "values": {"volume_Å3_per_atom": 7.28, "density_g_per_cm3": 4.48, "formation_energy_eV_per_atom": -0.031, "band_gap_eV": 0.0, "magnetic_order": "antiferromagnetic", "net_spin_moment_μB_per_formula_unit": 0.0, "largest_atomic_spin_moment_μB": 0.78}, "notes_on_the_results": {"notes": ["Relaxed MnB₄: space group Pnnm, 10 atoms in the primitive cell, 7.28 Å³ per atom, 4.48 g/cm³", "The crystal began in space group P2_1/c with 20 atoms in the primitive cell, and ended within 0.03 Å of this higher symmetry.", "Neighbours: Mn has 12 B at 2.00 to 2.24 Å. B1 has 5 B at 1.70 to 2.07 Å and 3 Mn (1 at 2.12 and 2 at 2.24 Å). B2 has 4 B (1 at 1.70, 2 at 1.84 and 1 at 1.88 Å) and 3 Mn (1 at 2.00 and 2 at 2.16 Å). The shortest Mn–Mn distance is 2.95 Å.", "DFT ends in this structure both from the starting structure and from a learned potential's guess. Those two relaxations were in r²SCAN, from whose result B3LYP went on.", "Formation energy: −0.031 eV per atom, from antiferromagnetic δ-Mn (space group Im-3m, not its usual form) and α-rhombohedral B (space group R-3m).", "Magnetism: antiferromagnetic, with no net moment. Spins are parallel out to 2.95 Å, and opposed in all of the Mn–Mn pairs at 3.83 Å and in none at 4.63 Å. The spins form alternating (010) layers, 2.7 Å apart. The moments within atomic spheres, whose radii are about 0.4 of each atom's shortest bond and so grow with it, are Mn ±0.78 μB. This order is the lowest that a search in r²SCAN found from 26 collinear starts.", "r²SCAN had relaxed the crystal to 7.20 Å³ per atom.", "The first relaxation, in r²SCAN, raised the symmetry, so B3LYP was also started from the starting structure. That start ended within 20 meV per atom of the first, which is too near to rank them on these k-meshes. The first one's result is given.", "Band gap (B3LYP): none, so it is a metal."]}, "run_times": {"this_calculation": ["r²SCAN single point, 3 runs (20 atoms): from 7 s (96 k-points) to 23 s (72 k-points, spin-polarised) on 4 vCPUs, summing to 41 s.", "r²SCAN single point, 59 runs: from 4 s (20 atoms, 264 k-points, light settings) to 2.5 min (20 atoms, 600 k-points, spin-polarised) on 16 vCPUs, summing to 16 min.", "r²SCAN relaxation, 6 runs (20 atoms): from 6 s (5×5×5 k-mesh, 2 steps) to 44 s (252 k-points, spin-polarised, 10 steps) on 16 vCPUs (AMD EPYC), summing to 2.9 min.", "B3LYP single point, 4 runs (20 atoms, 96 k-points, spin-polarised): 4.7 to 7.6 min each on 16 vCPUs (AMD EPYC), summing to 26 min.", "B3LYP single point, 5 runs (20 atoms, 96 k-points): from 19 s to 2.6 min (spin-polarised) on 16 vCPUs, summing to 6.1 min.", "B3LYP relaxation, 2 runs (20 atoms, 96 k-points, spin-polarised): 33 min (6 steps) and 75 min (12 steps) on 16 vCPUs (Intel Xeon).", "B3LYP relaxation (20 atoms, 96 k-points, 8 steps): 1.9 min on 16 vCPUs (Intel Xeon).", "Together these used 43 vCPU-hours."]}}